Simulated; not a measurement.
{"formula": "Am2(CN2)3", "space_group": "C2/m", "property": "magnetic ground state among collinear orders", "method": {"name": "r²SCAN", "program": "dft", "known_error": "On compounds of Ce, Yb and the actinides in our tests, it told rightly whether a magnet has a net moment or is an antiferromagnet in 29 of 41, and gave moments to 30 of 43 that have no magnetic order."}, "notes": ["The moments are spins alone, and a site's is that within a sphere whose radius is about 0.4 of its atom's shortest bond.", "A label such as N2 counts that element's sites, in the structure's order.", "The values with spin–orbit coupling rest on a further run, with no atom moved and the spins started along c. All the others leave it out.", "The polarisation is averaged over about 0.1 eV.", "Nearly all the compounds of Am from which the hull is built are copies of like elements' compounds, so a missing competing phase is likelier than usual.", "A partly filled 5f shell has several states in r²SCAN, and a calculation can end in one that is up to 0.1 eV per atom above the lowest, with another gap and another ranking of the magnetic orders. In our tests, r²SCAN's volumes for metals with moments on americium ran from 4 to 15% too large. In our tests against measurement, r²SCAN bound trivalent americium too weakly, by about 0.8 eV for each Am atom, and tetravalent by 0.4. So it can make americium divalent where it really isn't.", "The moments on americium are the spins alone, without the orbital moment. In trivalent americium, the usual kind, the orbital moment cancels the spin, so americium may really have no moment.", "Without a U, r²SCAN can turn an insulating salt or complex with moments into a metal.", "r²SCAN can give a metal moments that are too large, or that the real one lacks, and can choose the wrong order."], "caution": "Some of these results are doubtful; see the notes after them.", "values": {"magnetic_order": "ferromagnetic", "kind_of_order_is_decided_in_this_method": false, "net_moment_μB_per_formula_unit": 12.0, "magnetisation_T": 0.92, "site_moments_μB": {"Am": 5.52, "N2": -0.03}, "spin_polarisation_at_fermi_level_percent": 100, "whole_band_gap_of_the_insulating_spin_eV": 3.42, "with_spin_orbit": {"sizes_of_spin_moments_μB": {"Am": 5.35}, "net_spin_moment_μB_per_formula_unit": 11.69}, "without_it_on_the_same_k_points": {"sizes_of_spin_moments_μB": {"Am": 5.52}, "net_spin_moment_μB_per_formula_unit": 12.0}, "list_of_orders": [{"order": "parallel spins", "energy_meV_per_magnetic_atom": 0}, {"order": "spins opposed in 1/3 of the Am–Am pairs at 3.95 Å, none at 4.02 Å and none at 5.29 Å", "energy_meV_per_magnetic_atom": 3.5}, {"order": "spins opposed in 1/3 of the Am–Am pairs at 3.95 Å, 1/4 at 4.02 Å and half at 5.29 Å", "energy_meV_per_magnetic_atom": 10.8}, {"order": "spins opposed in 1/3 of the Am–Am pairs at 3.95 Å, none at 4.02 Å and all at 5.29 Å", "energy_meV_per_magnetic_atom": 11.7}, {"order": "spins opposed in all of the Am–Am pairs at 3.95 Å, half at 4.02 Å and all at 5.29 Å", "energy_meV_per_magnetic_atom": 13.5}]}, "structure": {"cell": {"a": 14.646, "b": 3.943, "c": 5.294, "beta": 95.89}, "sites": [["Am", "4i", 0.1353, 0, 0.5649], ["C", "2a", 0, 0, 0], ["C", "4i", 0.3299, 0, 0.9167], ["N", "4i", 0.0096, 0, 0.2324], ["N", "4i", 0.3125, 0, 0.6822], ["N", "4i", 0.3441, 0, 0.1461]], "relaxed_in": "r²SCAN", "starting_structure": "a guess, made by putting other elements into another crystal's structure, with its cell estimated from like compounds, by learned potentials and a fit to DFT's volumes"}, "ground_state": {"method": "r²SCAN", "program": "dft", "energy_above_hull_meV_per_atom": 0}, "notes_on_the_results": {"notes": ["By their coarse meshes of k-points, the list's energies can be several meV off.", "The magnetic order is undecided, since the lowest states are too close to rank with confidence. One of them has opposed spins and no net moment, and the values are for another.", "This is the lowest state found from 13 collinear starts. The list's distances and energies, per Am, are from rougher runs with fewer k-points, on the structure relaxed from parallel spins. With the full k-points, and relaxed only where that promised a gain, the best other state lies 3.5 meV per Am higher. The list leaves out further states, from +12.9 up.", "It is a half-metal, with its gap in the minority spin. DFT can miss strong correlation in the 5f bands of americium, so the real states at the Fermi level may be quite different.", "Spin–orbit coupling takes the ground state's density of states at the Fermi level from 0.11 to 0.35 per eV per atom."]}}